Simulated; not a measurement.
{"title": "On LaF₃(0001), one La atom takes 2 CH₃ in exchange for the surface's halide", "sort": "ligand exchange", "process": "A model of a step in thermal atomic layer etching. Materials and reagents are varied systematically, so this pair needn't be a known or workable etch.", "surface": "LaF₃(0001). The reacting atom is one of the top La atoms, chosen for its low coordination. It starts with 9 F as neighbours, of which no F is terminal.", "notation": "Each energy is that of its equation's right side less the left, so it's negative where energy is released. What isn't in square brackets is a gas.", "series": [{"series": "On fluorides and fluorinated surfaces, a metal atom takes 2 CH₃ in exchange for the surface's halide", "what_changes": "the surface", "here": "LaF₃(0001)"}, {"series": "On LaF₃(0001), one La atom takes 2 of an anionic ligand in exchange for the surface's halide", "what_changes": "the ligand", "here": "CH₃"}, {"series": "On LaF₃(0001), one La atom takes one CH₃ after another", "what_changes": "their number", "here": 2}], "method": {"slab": "The slab was cut from the crystal, at r²SCAN+rVV10's lattice, as a stoichiometric and nonpolar one whose ending the learned potential PET-MAD chose. Both its sides were relaxed in r²SCAN+rVV10 before its lowest atoms were held. For this record DFT relaxed all but the 24 held atoms of the slab's 108 (La₂₇F₈₁), in a periodic cell of 12.39 by 12.39 Å at 60° (1.33 nm²) that is 30 Å high.", "dft": "Plane-wave PAW DFT in our DFT code, with a cutoff of 570 eV (around which the plane waves fade out), the Γ point alone, Gaussian smearing of 0.02 eV and a dipole correction. Each gas is one molecule in a box, at the same cutoff. Structures were converged on r²SCAN+rVV10's own forces, to 0.03 eV/Å unless a doubt says otherwise, by our optimiser, in which a learned potential only chooses the next point. Each energy is then a single point with a search for lower electronic states, magnetic ones included. The values in HSE06-D3(BJ), rev-vdW-DF2, RPBE and ωB97M-V are such single points on r²SCAN+rVV10's structures, and not those methods' own minima or saddles. RPBE has no dispersion term, so can put a state that dispersion binds, as it does a large adsorbed molecule, far too high.", "search": "Each changed surface was searched with the potential PET-MAD-S 1.6, learned from r²SCAN without spin, with D3(BJ) added, in 144 to 480 relaxations from random starts, short hot dynamics, ligands placed anew and hops of anions. Only forms in which every ligand is whole and bonded to the reacting atom, and no other metal atom has moved by over 1.6 Å, were counted. Those counts include a deeper search, from new starts and with more moves of anions, for the surface with 2 CH₃ on its La atom and 2 F fewer and the surface without its La atom and 3 F. The vacancy was also searched without the limit on moves, which gained 0.1 eV at most. Molecules' shapes and spins were searched with the learned potential OrbMol-v2. DFT relaxed the lowest one or few of each, and its own lowest is given. A lower form may exist.", "crystal": "The bulk crystal is LaF₃ in the space group P-3c1, relaxed in r²SCAN+rVV10, with a 4×4×3 mesh of k-points."}, "known_errors": ["This sort missed our check against the temperatures at which chlorosilanes and TiCl₄ begin to etch fluoride powders, which tests only an order. Over 17 cases, the energy of an atom's whole removal from one flat face in r²SCAN+rVV10 put 28 of 38 like pairs (74%) in the measured order, where the mark was 75% and chance gives 50%. Those cases rest on seven slabs, and no other ligand or sort of surface was tested.", "A search with twice the effort and another seed led DFT to a form of one of the changed surfaces over 0.1 eV lower in 11 of 46 repeated cases (by up to 1.33 eV). Those repeats were made without any deeper search. On halides, slabs with 1.5 to 2.1 times the atoms changed 12 cases' energies by 0.076 eV on average (2.1% of their mean size), and by at most 0.22. VASP, on the same structures and where it found the same total moments, changed 26 cases' energies by 0.035 eV on average (1.3% of their mean size), and by at most 0.18. A finer k-mesh changed 24 cases' energies by 0.007 eV on average (0.2% of their mean size), and by at most 0.08.", "With two or more ligands on the atom, one search alone can miss a far lower form. ", "Molecules and crystals passed our check of the changes between like cases, against measured or tabulated enthalpies, which include the vibrations that these energies lack. r²SCAN+rVV10's mean errors, with their shares of the enthalpies' mean size, were 0.17 eV (5%) for 19 sublimations of halides, 0.10 eV (9%) for 13 gaseous dimers and adducts, 0.31 eV (33%) for 9 gas reactions that each exchange two to four F for Cl (half of it from InF₃ alone) and 0.33 eV (35%) for 4 reactions that form gaseous acetylacetonates. In the first two groups its values mostly lie above the enthalpies. On r²SCAN+rVV10's structures the four shares were 4, 8, 50 and 52% in HSE06-D3(BJ); 11, 10, 39 and 46% in rev-vdW-DF2; 43, 42, 41 and 53% in RPBE; 4, 5, 35 and 24% in ωB97M-V.", "Energies are electronic ones, extrapolated to no smearing, with no zero-point, thermal or entropy terms and no spin–orbit coupling. They hold for this slab and coverage, and the slab's size wasn't varied for this case.", "These are differences between minima. No barrier was calculated, nor any decomposition of the ligands, and each gas is the one written molecule, though some would condense or form larger ones."], "values": [{"quantity": "energy to take up the last ligand from its acid", "definition": "[the surface with 1 CH₃ on its La atom and 1 F fewer] + CH₄ → [the surface with 2 CH₃ on its La atom and 2 F fewer] + HF", "eV": {"r²SCAN+rVV10": 3.07, "HSE06-D3(BJ)": 2.9, "rev-vdW-DF2": 2.98, "RPBE": 3.14, "ωB97M-V": 2.99}, "agreement": "The 4 methods with dispersion agree on the sign, and span 0.17 eV, or 6% of r²SCAN+rVV10's value. RPBE, without dispersion, has the same sign as r²SCAN+rVV10."}, {"quantity": "energy for the atom to leave with its ligands", "definition": "[the surface with 2 CH₃ on its La atom and 2 F fewer] → [the surface without its La atom and 3 F] + LaF(CH₃)₂", "eV": {"r²SCAN+rVV10": 5.94, "HSE06-D3(BJ)": 5.59, "rev-vdW-DF2": 5.02, "RPBE": 2.41, "ωB97M-V": 6.21}, "agreement": "The 4 methods with dispersion agree on the sign, and span 1.19 eV, or 20% of r²SCAN+rVV10's value. RPBE, without dispersion, has the same sign as r²SCAN+rVV10."}, {"quantity": "energy for the atom to leave as its plain halide", "definition": "[the starting surface] → [the surface without its La atom and 3 F] + LaF₃", "eV": {"r²SCAN+rVV10": 6.3, "HSE06-D3(BJ)": 5.88, "rev-vdW-DF2": 5.32, "RPBE": 3.04, "ωB97M-V": 6.5}, "agreement": "The 4 methods with dispersion agree on the sign, and span 1.18 eV, or 19% of r²SCAN+rVV10's value. RPBE, without dispersion, has the same sign as r²SCAN+rVV10."}, {"quantity": "energy of the whole removal from this site", "definition": "[the starting surface] + 2 CH₄ → [the surface without its La atom and 3 F] + LaF(CH₃)₂ + 2 HF", "eV": {"r²SCAN+rVV10": 12.04, "HSE06-D3(BJ)": 11.36, "rev-vdW-DF2": 10.97, "RPBE": 8.64, "ωB97M-V": 12.19}, "agreement": "The 4 methods with dispersion agree on the sign, and span 1.22 eV, or 10% of r²SCAN+rVV10's value. RPBE, without dispersion, has the same sign as r²SCAN+rVV10."}, {"quantity": "energy of the whole removal from the bulk crystal", "definition": "[one La atom's share of the bulk crystal] + 2 CH₄ → LaF(CH₃)₂ + 2 HF", "eV": {"r²SCAN+rVV10": 10.31, "HSE06-D3(BJ)": 9.9, "rev-vdW-DF2": 9.58, "RPBE": 7.98, "ωB97M-V": 10.42}, "agreement": "The 4 methods with dispersion agree on the sign, and span 0.84 eV, or 8% of r²SCAN+rVV10's value. RPBE, without dispersion, has the same sign as r²SCAN+rVV10."}, {"quantity": "energy to take up the last ligand from another reagent", "definition": "[the surface with 1 CH₃ on its La atom and 1 F fewer] + Al(CH₃)₃ → [the surface with 2 CH₃ on its La atom and 2 F fewer] + AlF(CH₃)₂", "eV": {"r²SCAN+rVV10": 0.9, "HSE06-D3(BJ)": 0.86, "rev-vdW-DF2": 0.88, "RPBE": 1.08, "ωB97M-V": 0.88}, "agreement": "The 4 methods with dispersion agree on the sign, and span 0.04 eV, or 4% of r²SCAN+rVV10's value. RPBE, without dispersion, has the same sign as r²SCAN+rVV10."}, {"quantity": "energy of the whole removal from this site by that reagent", "definition": "[the starting surface] + 2 Al(CH₃)₃ → [the surface without its La atom and 3 F] + LaF(CH₃)₂ + 2 AlF(CH₃)₂", "eV": {"r²SCAN+rVV10": 7.7, "HSE06-D3(BJ)": 7.29, "rev-vdW-DF2": 6.76, "RPBE": 4.52, "ωB97M-V": 7.96}, "agreement": "The 4 methods with dispersion agree on the sign, and span 1.20 eV, or 16% of r²SCAN+rVV10's value. RPBE, without dispersion, has the same sign as r²SCAN+rVV10."}], "notes": ["In the search for the surface with 2 CH₃ on its La atom and 2 F fewer, the learned potential met a form 1.53 eV below its own lowest, in which a ligand broke up or bonded to another atom than a metal's, and which DFT didn't calculate. That potential is unreliable where electrons pass to such a metal: it put a hydride on ZrF₄ 2.2 eV lower with its H moved to an F, which in r²SCAN+rVV10 is 2.7 eV higher.", "With 2 CH₃, a form with a ligand on a neighbouring atom may lie lower."], "states": {"about": "All of these are r²SCAN+rVV10's, unless a key names another method. An atom's number is its place in the cell, and a bonded neighbour is any atom within about 1.3 times the sum of the covalent radii. A slab's gap and edges are those of the whole thin slab at its k-points, surface states and underside included, so they aren't the material's own. Where a molecule has no bound empty level, its LUMO is a state of its box. The dipole is the whole cell's, and is positive where its positive end is on top. Numbers differ from state to state. Positions are those of the reacting atom, its ligands and their bonded neighbours, or of the atoms around a vacancy, with the vacuum along +z.", "each": [{"state": "the starting surface", "formula": "La₂₇F₈₁", "bonded_neighbours_Å": {"La27": "9 F at 2.37 to 2.97"}, "bonds_that_tie_it_to_the_surface_Å": {"La27": [2.37, 2.41, 2.42, 2.43, 2.48, 2.49, 2.51, 2.59, 2.97]}, "bader_charges_e": {"La27": 2.39}, "gap_eV": {"r²SCAN+rVV10": 6.93, "HSE06-D3(BJ)": 9.03}, "band_edges_from_the_vacuum_eV": {"r²SCAN+rVV10": {"highest_filled": -8.97, "lowest_empty": -2.04}, "HSE06-D3(BJ)": {"highest_filled": -10.04, "lowest_empty": -1.01}}, "dipole_e_Å": 0.01, "positions_Å": "La27 4.07 2.27 14.47; F65 6.55 1.16 13.26; F75 4.26 2.13 12.07; F83 3.93 4.47 13.26; F84 1.91 1.52 13.26; F85 4.13 0.00 13.67; F86 2.06 3.58 15.10; F87 6.19 3.58 14.66; F98 5.65 0.96 15.67; F99 2.54 0.83 15.67"}, {"state": "the surface with 1 CH₃ on its La atom and 1 F fewer", "formula": "La₂₇CH₃F₈₀", "other_starts_relaxed_by_dft_lie_higher_by_eV": [0.0], "bonded_neighbours_Å": {"La27": "8 F at 2.38 to 2.86, C108 2.73"}, "bonds_that_tie_it_to_the_surface_Å": {"La27": [2.38, 2.42, 2.47, 2.48, 2.5, 2.52, 2.59, 2.86]}, "ligands'_bonds_to_metal_atoms_Å": ["CH₃: C108–La7 2.80, C108–La27 2.73"], "rise_from_its_starting_place_Å": -0.01, "bader_charges_e": {"La27": 2.34, "C108": -0.51, "sum over the ligands": -0.65}, "gap_eV": {"r²SCAN+rVV10": 4.0, "HSE06-D3(BJ)": 5.56}, "dipole_e_Å": 0.01}, {"state": "the surface with 2 CH₃ on its La atom and 2 F fewer", "formula": "La₂₇C₂H₆F₇₉", "other_starts_relaxed_by_dft_lie_higher_by_eV": [0.0, 0.01, 0.34], "bonded_neighbours_Å": {"La27": "F84 2.38, F74 2.43, F85 2.49, F86 2.50, F82 2.53, F83 2.58, F97 2.85, C111 2.76, C107 2.85"}, "bonds_that_tie_it_to_the_surface_Å": {"La27": [2.38, 2.43, 2.49, 2.5, 2.53, 2.58, 2.85]}, "ligands'_bonds_to_metal_atoms_Å": ["CH₃: C107–La14 2.71, C107–La27 2.85", "CH₃: C111–La7 2.83, C111–La27 2.76"], "rise_from_its_starting_place_Å": 0.0, "bader_charges_e": {"La27": 2.28, "C107": -0.52, "C111": -0.49, "sum over the ligands": -1.32}, "gap_eV": {"r²SCAN+rVV10": 3.91, "HSE06-D3(BJ)": 5.47}, "band_edges_from_the_vacuum_eV": {"r²SCAN+rVV10": {"highest_filled": -6.0, "lowest_empty": -2.09}, "HSE06-D3(BJ)": {"highest_filled": -6.54, "lowest_empty": -1.07}}, "dipole_e_Å": -0.03, "positions_Å": "La7 6.14 -1.11 14.48; La14 2.19 -1.18 14.47; La27 4.11 2.26 14.48; F74 4.25 2.10 12.06; F82 3.96 4.48 13.26; F83 1.94 1.45 13.33; F84 4.14 -0.01 13.76; F85 2.08 3.57 15.08; F86 6.21 3.59 14.70; F97 6.48 1.19 13.33; C107 2.48 0.80 16.30; H108 1.40 0.71 16.51; H109 2.95 0.00 16.89; H110 2.76 1.71 16.86; C111 5.74 1.01 16.33; H112 5.56 0.09 16.91; H113 6.77 1.29 16.58; H114 5.14 1.73 16.91"}, {"state": "CH₄", "formula": "CH₄", "bonded_neighbours_Å": {"H1": "C2 1.09"}, "bader_charges_e": {"H1": -0.01, "C2": 0.02}}, {"state": "HF", "formula": "HF", "bonded_neighbours_Å": {"H1": "F2 0.92"}, "bader_charges_e": {"H1": 0.72, "F2": -0.72}}, {"state": "the surface without its La atom and 3 F", "formula": "La₂₆F₇₈", "other_starts_relaxed_by_dft_lie_higher_by_eV": [0.05, 0.15], "bonded_neighbours_Å": {"F82": "La15 2.37, La26 2.47, La14 2.67", "F73": "La25 2.37, La26 2.58, La24 2.66", "F81": "La5 2.45, La24 2.46, La22 2.61", "F94": "La7 2.43, La19 2.55, La25 2.61", "F84": "La19 2.33, La22 2.37", "F83": "La7 2.31, La14 2.42", "F95": "La14 2.32, La15 2.37", "La15": "8 F at 2.37 to 2.96"}, "gap_eV": {"r²SCAN+rVV10": 6.39, "HSE06-D3(BJ)": 8.53}, "dipole_e_Å": 0.2, "positions_Å": "La15 0.14 2.26 14.46; F73 4.30 2.24 11.92; F81 4.04 4.77 13.41; F82 2.01 1.29 13.35; F83 4.10 -0.75 15.29; F84 -5.83 3.83 15.07; F94 6.53 1.07 13.49; F95 1.17 0.60 15.81"}, {"state": "LaF(CH₃)₂", "formula": "LaC₂H₆F", "bonded_neighbours_Å": {"La1": "F2 2.09, C3 2.47, C7 2.47"}, "bader_charges_e": {"La1": 1.98, "F2": -0.74, "C3": -0.5, "C7": -0.5}, "homo_lumo_gap_eV": {"r²SCAN+rVV10": 3.49, "HSE06-D3(BJ)": 3.88}, "positions_Å": "La1 6.86 9.48 8.76; F2 7.32 10.04 10.72; C3 7.23 7.05 8.53; H4 8.18 6.75 9.00; H5 6.45 6.43 8.99; H6 7.30 6.75 7.47; C7 8.52 10.50 7.25; H8 8.52 10.02 6.26; H9 8.37 11.58 7.08; H10 9.54 10.39 7.64"}, {"state": "LaF₃", "formula": "LaF₃", "bonded_neighbours_Å": {"La1": "F2 2.10, F3 2.10, F4 2.10"}, "bader_charges_e": {"La1": 2.24, "F4": -0.75}}, {"state": "Al(CH₃)₃", "formula": "AlC₃H₉", "bonded_neighbours_Å": {"Al1": "C2 1.95, C10 1.95, C6 1.95"}, "bader_charges_e": {"Al1": 2.35, "C10": -0.75}}, {"state": "AlF(CH₃)₂", "formula": "AlC₂H₆F", "bonded_neighbours_Å": {"Al1": "F2 1.66, C3 1.94, C7 1.94"}, "bader_charges_e": {"Al1": 2.41, "F2": -0.89, "C7": -0.77}}]}, "run_times": ["r²SCAN+rVV10 relaxation in our DFT code, with the learned potential PET-MAD choosing the steps, 13 runs (104 to 114 atoms): 36 to 193 s each on 16 vCPUs (AMD EPYC, Intel Xeon).", "r²SCAN+rVV10 single point in our DFT code, with a search for lower electronic states, 13 runs (104 to 114 atoms): 54 to 139 s each on 16 vCPUs (AMD EPYC).", "search for low forms with the learned potential PET-MAD and D3(BJ), 7 runs (104 to 114 atoms): 1,152 to 3,701 s each on 16 vCPUs (AMD EPYC, Intel Xeon).", "search for low forms with the learned potential PET-MAD and D3(BJ) (108 atoms): 1,878 s on 32 vCPUs (AMD EPYC).", "rev-vdW-DF2 single point in our DFT code, with a search for lower electronic states, 5 runs (104 to 114 atoms): 42 to 128 s each on 16 vCPUs (AMD EPYC).", "RPBE single point in our DFT code, with a search for lower electronic states, 5 runs (104 to 114 atoms): 34 to 66 s each on 16 vCPUs (AMD EPYC).", "HSE06-D3(BJ) single point in our DFT code, with a search for lower electronic states, 2 runs (104 to 108 atoms): 15 to 16 s each on one H100.", "ωB97M-V single point in our DFT code, with a search for lower electronic states, 5 runs (104 to 114 atoms): 33 to 40 s each on one H200.", "HSE06-D3(BJ) single point in our DFT code, with a search for lower electronic states, 3 runs (104 to 114 atoms): 16 to 27 s each on one H200.", "search for a molecule's low forms with the learned potential OrbMol-v2, 6 runs (2 to 13 atoms): 12 to 18 s each on 8 vCPUs (AMD EPYC).", "r²SCAN+rVV10 relaxation of a molecule in our DFT code, with the learned potential OrbMol-v2 choosing the steps, 6 runs (2 to 13 atoms): 12 to 37 s each on 16 vCPUs (AMD EPYC).", "r²SCAN+rVV10 single point of a molecule in our DFT code, with a search for lower electronic states, 6 runs (2 to 13 atoms): 30 to 81 s each on 8 vCPUs (AMD EPYC, Intel Xeon).", "rev-vdW-DF2 single point of a molecule in our DFT code, with a search for lower electronic states, 6 runs (2 to 13 atoms): 18 to 57 s each on 8 vCPUs (AMD EPYC, Intel Xeon).", "RPBE single point of a molecule in our DFT code, with a search for lower electronic states, 6 runs (2 to 13 atoms): 9 to 37 s each on 8 vCPUs (AMD EPYC).", "HSE06-D3(BJ) single point of a molecule in our DFT code, with a search for lower electronic states, 5 runs (2 to 13 atoms): 19 to 41 s each on 8 vCPUs (AMD EPYC).", "ωB97M-V single point of a molecule in our DFT code, with a search for lower electronic states, 3 runs (2 to 5 atoms): 66 to 84 s each on 8 vCPUs (AMD EPYC).", "HSE06-D3(BJ) single point of a molecule in our DFT code, with a search for lower electronic states (10 atoms): 14 s on one H200.", "ωB97M-V single point of a molecule in our DFT code, with a search for lower electronic states, 3 runs (10 to 13 atoms): 15 to 19 s each on one H200.", "a run of our DFT code that needed more memory, 2 runs (10 to 13 atoms): 31 to 49 s each on 8 vCPUs (AMD EPYC).", "r²SCAN+rVV10 single point of the bulk crystal in our DFT code, with a search for lower electronic states (24 atoms): 11 s on 16 vCPUs (AMD EPYC).", "rev-vdW-DF2 single point of the bulk crystal in our DFT code, with a search for lower electronic states (24 atoms): 9 s on 16 vCPUs (AMD EPYC).", "RPBE single point of the bulk crystal in our DFT code, with a search for lower electronic states (24 atoms): 9 s on 16 vCPUs (AMD EPYC).", "HSE06-D3(BJ) single point of the bulk crystal in our DFT code, with a search for lower electronic states (24 atoms): 364 s on 16 vCPUs (AMD EPYC).", "ωB97M-V single point of the bulk crystal in our DFT code, with a search for lower electronic states (24 atoms): 36 s on one H200."]}